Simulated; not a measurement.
{"step": "NiO(EtCp)* → NiO* + (EtCp)*", "abbreviations": {"EtCp": "ethylcyclopentadienyl, C7H9"}, "face": "Ni(111)", "about": "Part of a network of reactions for the thermal atomic layer deposition of Ni on itself. The slab was cut from the crystal at rev-vdW-DF2's lattice (a = 3.497 Å), and is 6.1 Å thick, with its lowest 50% of atoms held. It's a magnet in rev-vdW-DF2, with up to 0.7 μB on an atom, and the learned potentials that proposed its structures take no spin. In rev-vdW-DF2's tests of this slab with Cl, CO and an adatom, a finer k-mesh than the energies' moved an energy of adsorption by up to 0.01 eV (0.8%), a wider cell (where the site was the same) by 0.007 eV (0.4%), and more held layers by 0.01 eV (0.6%), where the percentages are of those energies' mean size. r²SCAN+rVV10 makes the clean slab a stronger magnet than rev-vdW-DF2 does (0.81 μB an atom against 0.65), and can stand apart on it: counted from CH₄ and H₂, it puts a C atom 0.48 eV higher, against at most 0.13 on the pure metals without spin.", "method": "Plane-wave PAW DFT in our DFT code. rev-vdW-DF2 made the structures and vibrations, from starts that learned potentials proposed, and r²SCAN+rVV10, optB88-vdW and RPBE are single points on those structures. optB88-vdW is close kin to rev-vdW-DF2, so their agreement shows little, and RPBE has no dispersion, so it binds large fragments too weakly. A star marks what is adsorbed. Each fragment is alone in its cell on a clean face, where a film that grows is crowded and rough. Energies are electronic, with no zero-point energy unless they say so. The slab is Ni64, with its lowest 32 atoms held, in a cell of 0.85 nm² by 22.5 Å, with a dipole correction. Its k-mesh is 2×2 shifted for structures and 3×3 shifted for energies, which are extrapolated from a Gaussian smearing of 0.2 eV. Each energy had a search for lower electronic states. rev-vdW-DF2's also tested for a magnet, and the other methods have spin only where it found one. Wavenumbers are with the slab held still, so by the reduced mass the stretch of a bond to one of its atoms is too low, by up to about half where that atom is much the lighter. Reactants and products are each at their lowest found, and apart, from runs that aren't among those timed here. Atoms count as bonded within 1.22 times the sum of their covalent radii plus 0.1 Å, and hollows of different stacking aren't told apart.", "search": "The learned potential PET-MAD began 32 scans, and refined the lowest. Another learned potential climbed from 32 copies of the lowest tops. DFT tried 3 of the lowest paths, and a lower one may exist. Moves between sites and conformers are taken to be faster than the step. One calculator jumped between all these structures, which is the likely cause of any warning on its trajectory's energy.", "known_errors": ["Against 15 barriers of small molecules on Ru, Rh, Ir and NiAl, derived from measurements (three are those of functionals that match molecular beams, one of them RPBE), the mean absolute error was 0.41 eV (46% of the mean size) in rev-vdW-DF2, 0.50 (55%) in r²SCAN+rVV10, 0.35 (39%) in optB88-vdW and 0.16 (18%) in RPBE. On average rev-vdW-DF2 put the 7 from the gas 0.56 eV (77%) too low, the 5 splittings on the surface 0.29 eV (31%) too low and the 3 recombinations 0.28 eV (22%) too high. In rev-vdW-DF2, 29 differences between them of over 0.2 eV (0.87 on average) were 58% off, and 86% had the right sign. So rev-vdW-DF2 missed our pass mark (0.2 eV and 25%, with differences under 50% off and 85% right in sign). RPBE met it. Trends between faces are barely tested. No measured case had a halogen, a precursor or a large ligand, or was on Mo or a silicide.", "In all 26 whole reactions that were checked against tabulated enthalpies (of metal halides, carbonyls and RuO₄), all four methods put the way from the gaseous precursor to the film too far uphill, by a mean 1.6 to 1.9 eV a molecule (47% to 57% of the mean size). Their spread doesn't show this error, and how it's shared among the steps is unknown.", "A random 162 steps were searched again on PET-MAD alone, about three times as hard and from another seed. In rev-vdW-DF2 its top was over 0.1 eV lower (about 14% of a typical barrier) in 24, and that much higher in 11. Only 10 of the lower ones were converged saddles that lead to the products, and those were at most 0.5 eV lower.", "As a test of the program alone, VASP made r²SCAN+rVV10 single points on the same structures for 1099 steps of smaller fragments without spin. Its barriers differed from our DFT code's by a mean 0.004 eV (0.6% of their mean size), and by at most 0.03."], "outcome": "The top is a saddle that was converged on DFT's forces, with a negative curvature along its mode. DFT relaxations from its two sides gave the structures before and after it. Those could stop at 0.05 eV/Å, so either may be a shelf and no true minimum. It's the highest point of a path of several stages, not all of which DFT followed. An earlier saddle, 0.05 eV lower in rev-vdW-DF2, changes how the reactants are bound, and this top is from a further search that began beyond it.", "top_above_the_reactants_eV": {"rev-vdW-DF2": 0.54, "r²SCAN+rVV10": 0.77, "optB88-vdW": 0.64, "RPBE": 1.32, "range": "0.78 eV, 95% of their mean size (0.23 eV without RPBE)"}, "reaction_energy_eV": {"rev-vdW-DF2": 0.23, "r²SCAN+rVV10": 0.44, "optB88-vdW": 0.36, "RPBE": 0.82, "range": "0.59 eV, 128% of their mean size (0.21 eV without RPBE)", "signs": "agree"}, "rates": {"about": "By transition-state theory, at kT/h over the highest in free energy of the top and the two sides, with no tunnelling, diffusion or count of equivalent paths. Where two fragments meet, a constant is per site, and is to be multiplied by both coverages. The adsorbate's atoms vibrate harmonically on a rigid slab, with imaginary modes and those under 50 cm⁻¹ raised to that, which understates the entropy of what is loosely bound.", "°C": [200, 300, 400], "forward": {"rev-vdW-DF2_zero_point_change_to_the_top_eV": -0.1, "rev-vdW-DF2_prefactor_over_the_top_at_300_°C_per_s": "1.3e+12", "log10_rate_constant_per_s": {"rev-vdW-DF2": [7.4, 8.3, 8.9], "r²SCAN+rVV10": [5.0, 6.2, 7.1], "optB88-vdW": [6.4, 7.4, 8.1], "RPBE": [-0.9, 1.4, 3.0], "range": [8.3, 6.9, 5.9], "range_without_RPBE": [2.4, 2.1, 1.8]}}, "backward": {"rev-vdW-DF2_zero_point_change_to_the_top_eV": -0.04, "rev-vdW-DF2_prefactor_over_the_top_at_300_°C_per_s": "1.4e+12", "log10_rate_constant_per_s": {"rev-vdW-DF2": [9.3, 9.8, 10.1], "r²SCAN+rVV10": [9.1, 9.6, 10.0], "optB88-vdW": [9.5, 10.0, 10.3], "RPBE": [7.2, 8.1, 8.7], "range": [2.3, 1.9, 1.6], "range_without_RPBE": [0.4, 0.4, 0.3]}}}, "in_rev-vdW-DF2": {"apart": {"NiO(EtCp)*": "Ni to 3 Ni; O to 3 Ni", "NiO*": "Ni to 3 Ni; O to 3 Ni", "(EtCp)*": "C to 1 Ni (×5)"}, "along_the_path": {"before": {"eV_against_the_top_on_the_structures_mesh": -0.45, "parting_Ni1–C16_Å": 1.95, "bonded": "Ni to 3 Ni; C to 1 Ni (×5); O to 3 Ni"}, "top": {"eV_against_the_top_on_the_structures_mesh": 0.0, "parting_Ni1–C16_Å": 3.07, "bonded": "Ni to 3 Ni; C to 1 Ni (×5); O to 2 Ni"}, "after": {"eV_against_the_top_on_the_structures_mesh": -0.16, "parting_Ni1–C16_Å": 3.82, "bonded": "Ni to 3 Ni; C to 1 Ni (×5); O to 3 Ni"}}, "at_the_top": {"bonds_to_the_slab_Å": {"Ni1–Ni(s)": [2.24, 2.4, 2.45], "C9–Ni(s)": [2.08], "C10–Ni(s)": [2.08], "C12–Ni(s)": [2.02], "C14–Ni(s)": [2.15], "C16–Ni(s)": [1.98], "O18–Ni(s)": [1.87, 1.92]}, "own_bonds_Å": {"C2–C6": 1.52, "C6–C9": 1.52, "C9–C10": 1.47, "C10–C12": 1.45, "C12–C14": 1.46, "C9–C16": 1.48, "C14–C16": 1.46, "Ni1–O18": 1.8}, "bader_charge_e": -0.9, "bader_charges_e": {"Ni1": 0.35, "C2": 0.01, "C6": 0.06, "C9": -0.09, "C10": -0.13, "C12": -0.12, "C14": -0.14, "C16": -0.13, "O18": -0.91}, "work_function_eV": {"clean": 5.33, "with_it": 4.11}, "d_band_centre_of_the_bonded_atoms_when_clean_eV": -1.46, "moment_of_the_cell_μB": {"clean": 41.45, "with_it": 40.54}, "largest_move_of_a_slab_atom_Å": 0.18, "wavenumbers_cm-1": "38 66 80 95 106 117 137 200 206 236 279 283 302 346 399 400 504 544 567 624 682 744 755 776 801 847 880 943 946 973 1011 1030 1037 1105 1157 1217 1242 1272 1290 1317 1332 1355 1410 1425 1435 2857 2871 2932 2940 2970 3005 3027 3037 3062", "structure_Å": "Ni1 0.00 0.00 1.78; C2 -4.46 0.29 3.20; H3 -3.41 0.48 3.48; H4 -4.65 0.81 2.25; H5 -5.10 0.75 3.97; C6 -4.76 -1.20 3.08; H7 -4.61 -1.68 4.07; H8 -5.83 -1.35 2.83; C9 -3.90 -1.99 2.10; C10 -4.14 -3.44 1.97; H11 -5.08 -3.89 2.32; C12 -2.88 -4.15 1.98; H13 -2.78 -5.19 2.29; C14 -1.81 -3.17 2.00; H15 -0.83 -3.38 2.45; C16 -2.43 -1.85 2.10; H17 -1.96 -1.04 2.68; O18 1.01 1.46 1.51; Ni(s) 0.32 -1.67 0.01; Ni(s) -1.07 0.48 -0.13; Ni(s) 1.62 0.44 0.06; Ni(s) -4.61 -1.69 0.17; Ni(s) -3.48 -3.90 0.06; Ni(s) -0.96 -3.78 0.12; Ni(s) -2.14 -1.63 0.15; Ni(s) 0.24 2.51 0.10"}}, "doubts": ["Some of these results are doubtful; see the notes after them."], "notes_on_the_results": {"doubts": ["On a rigid slab the saddle has no imaginary mode, so its lowest one is left out of the rates."]}, "run_times": ["a search for a fragment's poses with the learned potential PET-MAD (82 atoms): 672 s on 16 vCPUs (Intel Xeon).", "a search for a step's saddles with the learned potential PET-MAD, 2 runs (82 atoms): 1,883 to 3,669 s each on 16 vCPUs (AMD EPYC).", "rev-vdW-DF2 search for a saddle and its ends in our DFT code, with the learned potential PET-MAD choosing the steps, 2 runs (82 atoms): 1,976 to 6,171 s each on 16 vCPUs (AMD EPYC).", "rev-vdW-DF2 relaxation of a slab in our DFT code (64 atoms): 78 s on 16 vCPUs (AMD EPYC).", "rev-vdW-DF2 single point on a slab in our DFT code, with a search for lower electronic states, 3 runs (64 to 82 atoms): 145 to 256 s each on 16 vCPUs (AMD EPYC, Intel Xeon).", "r²SCAN+rVV10 single point on a slab in our DFT code, with a search for lower electronic states, 2 runs (64 to 82 atoms): 331 to 550 s each on 16 vCPUs (AMD EPYC, Intel Xeon).", "optB88-vdW single point on a slab in our DFT code, with a search for lower electronic states, 2 runs (64 to 82 atoms): 158 to 225 s each on 16 vCPUs (AMD EPYC, Intel Xeon).", "RPBE single point on a slab in our DFT code, with a search for lower electronic states, 2 runs (64 to 82 atoms): 279 to 316 s each on 16 vCPUs (AMD EPYC, Intel Xeon).", "searches for saddles and their ends with a learned potential, and not DFT (82 atoms): 22 s on one shared H100.", "rev-vdW-DF2 force constants of an adsorbate by finite differences in our DFT code, 3 runs (82 atoms): 736 to 2,484 s each on 16 vCPUs (AMD EPYC, Intel Xeon)."]}